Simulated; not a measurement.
{"molecule": "SnCl2(NH3)", "what": "The cross section and rate for the ionisation of amminedichlorotin by electrons, with its polarisability, in the gas", "formula": "H3Cl2NSn", "ligands": {"NH3": "ammine"}, "about": "Each species is calculated as one molecule in vacuum, in its lowest form found. Molecules are chosen to fill series, and some have never been made.", "series": ["The ions of MCl2(NH3), in the gas", "The ions of SnCl2L (L neutral), in the gas"], "method": {"structure": "The lowest form found of the neutral, a singlet, from starts that the learned potential OrbMol-v2 proposed. It was relaxed in ωB97X-D3(BJ), in PySCF.", "cross_section": "The binary-encounter-Bethe (BEB) model of Kim and Rudd (Phys. Rev. A 50, 3954), a formula with no fitted constant, on the binding and kinetic energies of Hartree–Fock orbitals from PySCF 2.15.1. Those are in def2-TZVP. The level with the largest share (92%) of the orbital that ωB97X-D3(BJ)'s ion lacks is moved to ωB97M-V's vertical ionisation energy, as is any that lies above that, and the others keep Hartree–Fock's energies, which are often too deep. The rates depend strongly on those levels, so they're rougher than the peak. It's the total over all the ions that a collision gives, but leaves out excitation followed by autoionisation. Orbitals of like energies are listed together. Atoms beyond Ne have that basis uncontracted, and SBKJC core potentials, after Huo and Kim (Chem. Phys. Lett. 319, 576). Ionisation from those cores is left out.", "on_G₀W₀'s_levels": "The same sum, on ωB97X-D3(BJ)'s orbitals in that basis, with their binding energies from PySCF's G₀W₀ (density-fitted, by analytic continuation), and with no level moved. Each estimates a band of the photoelectron spectrum, without spin–orbit coupling, though beyond about 20 eV a real band often breaks up into satellites. Levels that DFT puts deeper than 40 eV only keep DFT's energies, and are marked so. A level's make-up is Löwdin's, in the free atoms' orbitals.", "dipole_and_polarisability": "ωB97M-V without its VV10 term, in PySCF, with all electrons in x2c-TZVPPall and diffuse functions. The polarisability is the electronic part alone, from the dipole in small static fields."}, "checks_against_measurements": ["On 13 measured peak cross sections of main-group molecules (etchants, CO2 and halides of Si, Ga, Ge and Sn), BEB on Hartree–Fock's levels is off by a mean of 1.54 Å² (20.6%), and it misses the limits that were set beforehand (20% in values, 50% in their differences, and 85% of those with the right sign). Its mean signed error is -9.8%, and its largest is 3.71 Å². Its differences between related molecules are 38% off, and 10 of the 11 that are clearly not zero have the right sign. On those 13, BEB on G₀W₀'s levels is off by 22.7%, and misses the limits too. On 7 more (alcohols, oxides of nitrogen and C2H2), which are too few to judge, the two are off by 12.5% and 20.6%, or 16.1% and 19.5% with a rough value for SiMe4.", "The rates, and the cross sections away from the peak, aren't checked.", "On 240 measured photoelectron bands up to 20 eV, of 50 small closed-shell molecules with no metal (matched in order), G₀W₀ is off by a mean of 0.24 eV (1.6%) and at most 1.0 eV, which passes the limit of 3% that was set beforehand. On 58 measured first bands of closed shells, many with heavy atoms, G₀W₀ is off by a mean of 0.15 eV (1.3%) and at most 0.5 eV, which passes the limit of 3% that was set beforehand. Radicals' aren't checked.", "On 16 measured polarisabilities (of hydrides, halides, three metallocenes and OsO4), ωB97M-V is off by a mean of 0.31 Å³ (3.6%), which passes the limit of 6% that was set beforehand, as do its trends. It had no case like this one, so this counts as unchecked."], "vertical_ionisation_energy_eV": {"ωB97M-V": 9.2, "PBE0-D3(BJ)": 9.07, "r²SCAN-D4": 9.0, "B2GP-PLYP-D3(BJ)": 9.23, "CCSD(T)": 9.3}, "Hartree–Fock_orbitals_[binding_eV,kinetic_eV,electrons]": [[9.3, 16.7, 2, "moved to the ionisation energy"], [11.4, 23.6, 2], [11.8, 23.5, 4], [12.3, 20.3, 2], [12.9, 21.2, 2], [14.1, 29.8, 2], [17.3, 21.5, 2], [19.7, 36.1, 4], [28.3, 14.2, 4], [33.6, 49.0, 2], [425.4, 601.8, 2]], "BEB_cross_section_Å²": {"10 eV": 0.182, "12 eV": 0.748, "15 eV": 2.81, "20 eV": 6.01, "30 eV": 10.1, "50 eV": 13.1, "70 eV": 13.4, "100 eV": 12.7, "200 eV": 9.66, "500 eV": 5.48, "1000 eV": 3.27}, "its_peak": {"eV": 65, "Å²": 13.5}, "BEB_rate_coefficient_for_Maxwellian_electrons_m³_per_s": {"kT = 2 eV": {"value": 4.7e-16, "with_the_methods'_highest_and_lowest_ionisation_energies": [4.5e-16, 5.1e-16]}, "kT = 3 eV": {"value": 3.6e-15, "with_the_methods'_highest_and_lowest_ionisation_energies": [3.5e-15, 3.8e-15]}, "kT = 5 eV": {"value": 2.2e-14, "with_the_methods'_highest_and_lowest_ionisation_energies": [2.2e-14, 2.3e-14]}, "kT = 10 eV": {"value": 1e-13, "with_the_methods'_highest_and_lowest_ionisation_energies": [1e-13, 1.1e-13]}}, "on_G₀W₀'s_levels": {"G₀W₀_levels_[binding_eV,kinetic_eV,electrons,make-up]": [[9.3, 18.6, 2, "40% Cl 3p, 32% Sn 5s"], [10.7, 23.9, 2, "99% Cl 3p"], [11.1, 24.0, 4, "94% Cl 3p"], [11.5, 20.0, 2, "88% Cl 3p"], [12.1, 21.2, 2, "86% Cl 3p"], [13.1, 31.4, 2, "47% N 2p, 32% Cl 3p"], [15.9, 19.0, 2, "39% Sn 5s, 28% N 2p"], [18.6, 36.7, 4, "66% N 2p, 30% H 1s"], [23.8, 14.2, 4, "88% Cl 3s"], [29.6, 49.7, 2, "61% N 2s, 34% H 1s"], [394.0, 601.4, 2, "100% N 1s", "DFT's"]], "BEB_cross_section_Å²": {"10 eV": 0.16, "12 eV": 1.06, "15 eV": 3.52, "20 eV": 7.09, "30 eV": 11.6, "50 eV": 14.7, "70 eV": 15.0, "100 eV": 14.0, "200 eV": 10.6, "500 eV": 5.96, "1000 eV": 3.55}, "its_peak": {"eV": 62, "Å²": 15.0}, "BEB_rate_coefficient_for_Maxwellian_electrons_m³_per_s": {"kT = 2 eV": 5.8e-16, "kT = 3 eV": 4.4e-15, "kT = 5 eV": 2.6e-14, "kT = 10 eV": 1.2e-13}, "agreement": "Its first level, at 9.25 eV, is 1% above ωB97M-V's vertical ionisation energy. Its peak is 12% above that on Hartree–Fock's levels, and its rate at kT = 3 eV is 22% above theirs."}, "in_ωB97M-V": {"dipole_moment_D": 5.47, "mean_polarisability_Å³": 12.6}, "atoms_in_ωB97X-D3(BJ)_Å": "Sn 0.000 0.000 0.000; Cl 2.342 0.006 0.538; Cl -0.014 1.979 -1.364; N -0.124 1.573 1.773; H -0.806 1.455 2.515; H -0.277 2.466 1.311; H 0.811 1.576 2.171", "run_times": ["ωB97X-D3(BJ) relaxations of a neutral species, with its vibrations, and its single points in four functionals and with spin–orbit coupling, and its ions at that structure, its Hartree–Fock orbitals and its dipole in small fields, in PySCF (7 atoms): 414 s on 4 vCPUs (AMD EPYC).", "ωB97X-D3(BJ) single points of a neutral and its cation, with the neutral's Hartree–Fock orbitals and G0W0 levels, in PySCF (7 atoms): 73 s on 4 vCPUs (Intel Xeon)."]}